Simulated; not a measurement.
{"series": "Responses to fields and strains: ZrO2 with 4 Ce on cation sites, in a cell of 32 formula units, stress-free", "what_changes": "the dopants' arrangement", "about": "These values are gathered from the members' own records, and the series may have further members that aren't given here. A pair of members is compared in the methods that have both. The methods disagree on it if two put it in opposite orders, each by more than any stated margin, and it's otherwise too close to tell if one is within that margin. Signs are counted likewise. A percentage is null where the mean size is within the margin. Agreement between methods doesn't show that they're right.", "quantities": [{"quantity": "the polar phase's mean static permittivity", "methods_and_checks": ["DFT, for one domain at 0 K, from structures that the learned potential PET-MAD proposed. Each functional has its own relaxations. Against measurements, the static permittivity of stress-free cells in r²SCAN+rVV10 had errors of −31 to +145% (8 values) in HfO2 and its alloys and −11 to +27% (6 values) in ZrO2 and its alloys."], "members": [{"member": "in quasi-random arrangement 1", "r²SCAN+rVV10": 27.9, "r²SCAN": 28.8, "PBEsol": 29.5, "LDA": 27.8, "HSE06": 27.7}, {"member": "in quasi-random arrangement 2", "r²SCAN+rVV10": 28.0, "r²SCAN": 28.9, "PBEsol": 29.6, "LDA": 27.9, "HSE06": 27.7}, {"member": "in quasi-random arrangement 3", "r²SCAN+rVV10": 28.3, "r²SCAN": 29.2, "PBEsol": 30.0, "LDA": 28.6, "HSE06": 28.0}, {"member": "clustered on neighbouring sites", "r²SCAN+rVV10": 28.1, "r²SCAN": 28.9, "PBEsol": 29.7, "LDA": 28.1, "HSE06": 27.8}, {"member": "filling adjacent cation planes in turn, normal to the polar phase's a axis", "r²SCAN+rVV10": 27.7, "r²SCAN": 28.6, "PBEsol": 29.3, "LDA": 27.5, "HSE06": 27.6}, {"member": "filling adjacent cation planes in turn, normal to the polar phase's b axis", "r²SCAN+rVV10": 29.0, "r²SCAN": 29.7, "PBEsol": 30.5, "LDA": 28.8, "HSE06": 28.5}, {"member": "filling adjacent cation planes in turn, normal to the polar phase's c axis", "r²SCAN+rVV10": 28.7, "r²SCAN": 29.5, "PBEsol": 30.4, "LDA": 29.0, "HSE06": 28.2}], "agreement": {"margin": 0.3, "all methods": {"on_each_member's_sign": {"agree": 7, "disagree": 0}, "on_each_pair's_order": {"agree": 9, "disagree": 0, "too_close_to_tell": 12}}, "r²SCAN against r²SCAN+rVV10": {"on_each_member's_sign": {"agree": 7, "disagree": 0}, "on_each_pair's_order": {"agree": 11, "disagree": 0, "too_close_to_tell": 10}, "mean_difference": 0.843, "mean_absolute_difference_as_percent_of_the_mean_size": 3.0, "mean_absolute_difference_in_changes_between_members_as_percent_of_their_mean_size": 15.5}, "PBEsol against r²SCAN+rVV10": {"on_each_member's_sign": {"agree": 7, "disagree": 0}, "on_each_pair's_order": {"agree": 13, "disagree": 0, "too_close_to_tell": 8}, "mean_difference": 1.61, "mean_absolute_difference_as_percent_of_the_mean_size": 5.7, "mean_absolute_difference_in_changes_between_members_as_percent_of_their_mean_size": 13.8}, "LDA against r²SCAN+rVV10": {"on_each_member's_sign": {"agree": 7, "disagree": 0}, "on_each_pair's_order": {"agree": 12, "disagree": 0, "too_close_to_tell": 9}, "mean_difference": 0.0, "mean_absolute_difference_as_percent_of_the_mean_size": 0.6, "mean_absolute_difference_in_changes_between_members_as_percent_of_their_mean_size": 44.8}, "HSE06 against r²SCAN+rVV10": {"on_each_member's_sign": {"agree": 7, "disagree": 0}, "on_each_pair's_order": {"agree": 10, "disagree": 0, "too_close_to_tell": 11}, "mean_difference": -0.314, "mean_absolute_difference_as_percent_of_the_mean_size": 1.1, "mean_absolute_difference_in_changes_between_members_as_percent_of_their_mean_size": 31.0}}}, {"quantity": "the polar phase's e33, in C/m²", "methods_and_checks": ["DFT, for one domain at 0 K, from structures that the learned potential PET-MAD proposed. Each functional has its own relaxations. Signs are for an axis along the polarisation, as counted from the fluorite structure. This quantity wasn't checked against measurements in HfO2 or ZrO2."], "members": [{"member": "in quasi-random arrangement 1", "r²SCAN+rVV10": -1.84, "r²SCAN": -1.59, "PBEsol": -1.67, "LDA": -1.9, "HSE06": -1.49}, {"member": "in quasi-random arrangement 2", "r²SCAN+rVV10": -1.95, "r²SCAN": -1.67, "PBEsol": -1.78, "LDA": -2.08, "HSE06": -1.53}, {"member": "in quasi-random arrangement 3", "r²SCAN+rVV10": -1.97, "r²SCAN": -1.68, "PBEsol": -1.81, "LDA": -2.13, "HSE06": -1.54}, {"member": "clustered on neighbouring sites", "r²SCAN+rVV10": -1.83, "r²SCAN": -1.57, "PBEsol": -1.66, "LDA": -1.89, "HSE06": -1.46}, {"member": "filling adjacent cation planes in turn, normal to the polar phase's a axis", "r²SCAN+rVV10": -2.13, "r²SCAN": -1.85, "PBEsol": -2.0, "LDA": -2.41, "HSE06": -1.71}, {"member": "filling adjacent cation planes in turn, normal to the polar phase's b axis", "r²SCAN+rVV10": -2.02, "r²SCAN": -1.7, "PBEsol": -1.73, "LDA": -1.81, "HSE06": -1.57}, {"member": "filling adjacent cation planes in turn, normal to the polar phase's c axis", "r²SCAN+rVV10": -1.87, "r²SCAN": -1.58, "PBEsol": -1.68, "LDA": -1.93, "HSE06": -1.42}], "agreement": {"margin": 0.015, "all methods": {"on_each_member's_sign": {"agree": 7, "disagree": 0}, "on_each_pair's_order": {"agree": 12, "disagree": 7, "too_close_to_tell": 2}}, "r²SCAN against r²SCAN+rVV10": {"on_each_member's_sign": {"agree": 7, "disagree": 0}, "on_each_pair's_order": {"agree": 17, "disagree": 0, "too_close_to_tell": 4}, "mean_difference": 0.281, "mean_absolute_difference_as_percent_of_the_mean_size": 14.5, "mean_absolute_difference_in_changes_between_members_as_percent_of_their_mean_size": 20.6}, "PBEsol against r²SCAN+rVV10": {"on_each_member's_sign": {"agree": 7, "disagree": 0}, "on_each_pair's_order": {"agree": 17, "disagree": 2, "too_close_to_tell": 2}, "mean_difference": 0.183, "mean_absolute_difference_as_percent_of_the_mean_size": 9.4, "mean_absolute_difference_in_changes_between_members_as_percent_of_their_mean_size": 39.7}, "LDA against r²SCAN+rVV10": {"on_each_member's_sign": {"agree": 7, "disagree": 0}, "on_each_pair's_order": {"agree": 15, "disagree": 5, "too_close_to_tell": 1}, "mean_difference": -0.0771, "mean_absolute_difference_as_percent_of_the_mean_size": 7.1, "mean_absolute_difference_in_changes_between_members_as_percent_of_their_mean_size": 127.9}, "HSE06 against r²SCAN+rVV10": {"on_each_member's_sign": {"agree": 7, "disagree": 0}, "on_each_pair's_order": {"agree": 17, "disagree": 2, "too_close_to_tell": 2}, "mean_difference": 0.413, "mean_absolute_difference_as_percent_of_the_mean_size": 21.2, "mean_absolute_difference_in_changes_between_members_as_percent_of_their_mean_size": 34.6}}}, {"quantity": "the polar phase's d33 with its plane clamped, in pm/V", "methods_and_checks": ["DFT, for one domain at 0 K, from structures that the learned potential PET-MAD proposed. Each functional has its own relaxations. Signs are for an axis along the polarisation, as counted from the fluorite structure. This quantity wasn't checked against measurements in HfO2 or ZrO2."], "members": [{"member": "in quasi-random arrangement 1", "r²SCAN+rVV10": -5.04, "r²SCAN": -4.3, "PBEsol": -4.67, "LDA": -5.08, "HSE06": -3.84}, {"member": "in quasi-random arrangement 2", "r²SCAN+rVV10": -5.45, "r²SCAN": -4.58, "PBEsol": -5.05, "LDA": -5.73, "HSE06": -3.96}, {"member": "in quasi-random arrangement 3", "r²SCAN+rVV10": -5.44, "r²SCAN": -4.55, "PBEsol": -5.06, "LDA": -5.74, "HSE06": -3.95}, {"member": "clustered on neighbouring sites", "r²SCAN+rVV10": -4.97, "r²SCAN": -4.21, "PBEsol": -4.61, "LDA": -5.02, "HSE06": -3.73}, {"member": "filling adjacent cation planes in turn, normal to the polar phase's a axis", "r²SCAN+rVV10": -6.17, "r²SCAN": -5.22, "PBEsol": -5.9, "LDA": -7.03, "HSE06": -4.53}, {"member": "filling adjacent cation planes in turn, normal to the polar phase's b axis", "r²SCAN+rVV10": -5.63, "r²SCAN": -4.63, "PBEsol": -4.81, "LDA": -4.74, "HSE06": -4.03}, {"member": "filling adjacent cation planes in turn, normal to the polar phase's c axis", "r²SCAN+rVV10": -5.05, "r²SCAN": -4.2, "PBEsol": -4.62, "LDA": -5.07, "HSE06": -3.58}], "agreement": {"margin": 0.05, "all methods": {"on_each_member's_sign": {"agree": 7, "disagree": 0}, "on_each_pair's_order": {"agree": 13, "disagree": 6, "too_close_to_tell": 2}}, "r²SCAN against r²SCAN+rVV10": {"on_each_member's_sign": {"agree": 7, "disagree": 0}, "on_each_pair's_order": {"agree": 17, "disagree": 0, "too_close_to_tell": 4}, "mean_difference": 0.866, "mean_absolute_difference_as_percent_of_the_mean_size": 16.1, "mean_absolute_difference_in_changes_between_members_as_percent_of_their_mean_size": 23.2}, "PBEsol against r²SCAN+rVV10": {"on_each_member's_sign": {"agree": 7, "disagree": 0}, "on_each_pair's_order": {"agree": 16, "disagree": 2, "too_close_to_tell": 3}, "mean_difference": 0.433, "mean_absolute_difference_as_percent_of_the_mean_size": 8.0, "mean_absolute_difference_in_changes_between_members_as_percent_of_their_mean_size": 35.1}, "LDA against r²SCAN+rVV10": {"on_each_member's_sign": {"agree": 7, "disagree": 0}, "on_each_pair's_order": {"agree": 13, "disagree": 5, "too_close_to_tell": 3}, "mean_difference": -0.0943, "mean_absolute_difference_as_percent_of_the_mean_size": 6.5, "mean_absolute_difference_in_changes_between_members_as_percent_of_their_mean_size": 116.8}, "HSE06 against r²SCAN+rVV10": {"on_each_member's_sign": {"agree": 7, "disagree": 0}, "on_each_pair's_order": {"agree": 18, "disagree": 1, "too_close_to_tell": 2}, "mean_difference": 1.45, "mean_absolute_difference_as_percent_of_the_mean_size": 26.8, "mean_absolute_difference_in_changes_between_members_as_percent_of_their_mean_size": 39.8}}}, {"quantity": "the tetragonal phase's mean static permittivity", "methods_and_checks": ["DFT, for one domain at 0 K, from structures that the learned potential PET-MAD proposed. Each functional has its own relaxations. Against measurements, the static permittivity of stress-free cells in r²SCAN+rVV10 had errors of −31 to +145% (8 values) in HfO2 and its alloys and −11 to +27% (6 values) in ZrO2 and its alloys."], "members": [{"member": "in quasi-random arrangement 1", "r²SCAN+rVV10": 46.2, "r²SCAN": 54.7, "PBEsol": 47.7, "LDA": 37.5, "HSE06": 51.1}, {"member": "in quasi-random arrangement 2", "r²SCAN+rVV10": 47.2, "r²SCAN": 56.8, "PBEsol": 48.7, "LDA": 37.9, "HSE06": 52.9}, {"member": "in quasi-random arrangement 3", "r²SCAN+rVV10": 46.1, "r²SCAN": 54.4, "PBEsol": 47.6, "LDA": 37.3, "HSE06": 50.9}, {"member": "clustered on neighbouring sites", "r²SCAN+rVV10": 49.4, "r²SCAN": 59.7, "PBEsol": 51.7, "LDA": 40.1, "HSE06": 55.4}, {"member": "filling adjacent cation planes in turn, normal to the polar phase's a axis", "r²SCAN+rVV10": 49.9, "r²SCAN": 61.0, "PBEsol": 52.3, "LDA": 40.0, "HSE06": 56.3}, {"member": "filling adjacent cation planes in turn, normal to the polar phase's b axis", "r²SCAN+rVV10": 47.0, "r²SCAN": 55.0, "PBEsol": 49.0, "LDA": 38.9, "HSE06": 51.9}, {"member": "filling adjacent cation planes in turn, normal to the polar phase's c axis", "r²SCAN+rVV10": 46.7, "r²SCAN": 54.8, "PBEsol": 48.5, "LDA": 38.5, "HSE06": 51.8}], "agreement": {"margin": 0.4, "all methods": {"on_each_member's_sign": {"agree": 7, "disagree": 0}, "on_each_pair's_order": {"agree": 12, "disagree": 2, "too_close_to_tell": 7}}, "r²SCAN against r²SCAN+rVV10": {"on_each_member's_sign": {"agree": 7, "disagree": 0}, "on_each_pair's_order": {"agree": 15, "disagree": 0, "too_close_to_tell": 6}, "mean_difference": 9.13, "mean_absolute_difference_as_percent_of_the_mean_size": 19.2, "mean_absolute_difference_in_changes_between_members_as_percent_of_their_mean_size": 82.0}, "PBEsol against r²SCAN+rVV10": {"on_each_member's_sign": {"agree": 7, "disagree": 0}, "on_each_pair's_order": {"agree": 17, "disagree": 0, "too_close_to_tell": 4}, "mean_difference": 1.86, "mean_absolute_difference_as_percent_of_the_mean_size": 3.9, "mean_absolute_difference_in_changes_between_members_as_percent_of_their_mean_size": 26.2}, "LDA against r²SCAN+rVV10": {"on_each_member's_sign": {"agree": 7, "disagree": 0}, "on_each_pair's_order": {"agree": 15, "disagree": 1, "too_close_to_tell": 5}, "mean_difference": -8.9, "mean_absolute_difference_as_percent_of_the_mean_size": 18.7, "mean_absolute_difference_in_changes_between_members_as_percent_of_their_mean_size": 44.8}, "HSE06 against r²SCAN+rVV10": {"on_each_member's_sign": {"agree": 7, "disagree": 0}, "on_each_pair's_order": {"agree": 18, "disagree": 0, "too_close_to_tell": 3}, "mean_difference": 5.4, "mean_absolute_difference_as_percent_of_the_mean_size": 11.4, "mean_absolute_difference_in_changes_between_members_as_percent_of_their_mean_size": 42.6}}}, {"quantity": "the monoclinic phase's mean static permittivity", "methods_and_checks": ["DFT, for one domain at 0 K, from structures that the learned potential PET-MAD proposed. Each functional has its own relaxations. Against measurements, the static permittivity of stress-free cells in r²SCAN+rVV10 had errors of −31 to +145% (8 values) in HfO2 and its alloys and −11 to +27% (6 values) in ZrO2 and its alloys."], "members": [{"member": "in quasi-random arrangement 1", "r²SCAN+rVV10": 21.5, "r²SCAN": 21.8, "PBEsol": 22.3, "LDA": 21.0, "HSE06": 20.8}, {"member": "in quasi-random arrangement 2", "r²SCAN+rVV10": 21.5, "r²SCAN": 21.8, "PBEsol": 22.3, "LDA": 21.0, "HSE06": 20.9}, {"member": "in quasi-random arrangement 3", "r²SCAN+rVV10": 21.5, "r²SCAN": 21.8, "PBEsol": 22.2, "LDA": 21.0, "HSE06": 20.8}, {"member": "clustered on neighbouring sites", "r²SCAN+rVV10": 21.6, "r²SCAN": 22.0, "PBEsol": 22.4, "LDA": 21.2, "HSE06": 21.0}, {"member": "filling adjacent cation planes in turn, normal to the polar phase's a axis", "r²SCAN+rVV10": 21.5, "r²SCAN": 21.8, "PBEsol": 22.3, "LDA": 21.1, "HSE06": 20.8}, {"member": "filling adjacent cation planes in turn, normal to the polar phase's b axis", "r²SCAN+rVV10": 21.8, "PBEsol": 22.6, "LDA": 21.3, "HSE06": 21.5}, {"member": "filling adjacent cation planes in turn, normal to the polar phase's c axis", "r²SCAN+rVV10": 21.6, "r²SCAN": 21.9, "PBEsol": 22.3, "LDA": 21.1, "HSE06": 20.9}], "agreement": {"margin": 0.2, "all methods": {"on_each_member's_sign": {"agree": 7, "disagree": 0}, "on_each_pair's_order": {"agree": 3, "disagree": 0, "too_close_to_tell": 18}}, "PBEsol against r²SCAN+rVV10": {"on_each_member's_sign": {"agree": 7, "disagree": 0}, "on_each_pair's_order": {"agree": 4, "disagree": 0, "too_close_to_tell": 17}, "mean_difference": 0.771, "mean_absolute_difference_as_percent_of_the_mean_size": 3.6, "mean_absolute_difference_in_changes_between_members_as_percent_of_their_mean_size": null}, "LDA against r²SCAN+rVV10": {"on_each_member's_sign": {"agree": 7, "disagree": 0}, "on_each_pair's_order": {"agree": 3, "disagree": 0, "too_close_to_tell": 18}, "mean_difference": -0.471, "mean_absolute_difference_as_percent_of_the_mean_size": 2.2, "mean_absolute_difference_in_changes_between_members_as_percent_of_their_mean_size": null}, "HSE06 against r²SCAN+rVV10": {"on_each_member's_sign": {"agree": 7, "disagree": 0}, "on_each_pair's_order": {"agree": 4, "disagree": 0, "too_close_to_tell": 17}, "mean_difference": -0.614, "mean_absolute_difference_as_percent_of_the_mean_size": 2.8, "mean_absolute_difference_in_changes_between_members_as_percent_of_their_mean_size": null}, "r²SCAN against r²SCAN+rVV10": {"on_each_member's_sign": {"agree": 6, "disagree": 0}, "on_each_pair's_order": {"agree": 0, "disagree": 0, "too_close_to_tell": 15}, "mean_difference": 0.317, "mean_absolute_difference_as_percent_of_the_mean_size": 1.5, "mean_absolute_difference_in_changes_between_members_as_percent_of_their_mean_size": null}}}]}